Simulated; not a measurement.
{"formula": "LiBaLuS3", "space_group": "Cmcm", "property": "band gap", "method": {"name": "HSE06, without phonons or spin–orbit coupling, but for the values that name the coupling", "program": "dft", "known_error": "In our tests on 150 semiconductors to which it gave 1 to 4 eV, HSE06 missed the measured gap by 0.3 eV on average, and was up to about 1 eV too narrow in ionic ones."}, "notes": ["Coordinates of k are in the reciprocal axes of the conventional cell."], "values": {"band_gap_eV": 2.7, "gap_type": "indirect", "valence_top_at": "Γ", "conduction_bottom_at": "zone-boundary point k = (0, 1, 0)", "least_direct_gap_eV": 2.9, "least_direct_gap_at": "zone-boundary point k = (0, 1, 0)", "band_gap_with_spin_orbit_eV": 2.67}, "structure": {"cell": {"a": 4.035, "b": 13.478, "c": 10.101}, "sites": [["Li", "4c", 0, 0.47, 0.25], ["Ba", "4c", 0, 0.7442, 0.25], ["Lu", "4a", 0, 0, 0], ["S", "4c", 0, 0.064, 0.25], ["S", "8f", 0, 0.3713, 0.057]], "relaxed_in": "r²SCAN", "starting_structure": "a calculated one from the Open Quantum Materials Database"}, "ground_state": {"method": "r²SCAN", "program": "dft", "energy_above_hull_meV_per_atom": 0, "band_gap_eV": 2.16, "magnetic_order": "none"}, "notes_on_the_results": {"notes": ["The gap with spin–orbit coupling is HSE06's, less the 0.03 eV that the coupling takes from the gap in r²SCAN on this structure."]}, "run_times": {"this_property": ["HSE06 single point with band energies (12 atoms, 48 k-points, bands at 1 k-point): 15 s on 16 vCPUs (AMD EPYC).", "r²SCAN+SOC single point with band energies (12 atoms, 48 k-points, with a search for the band edges over many further k-points): 15 s on 16 vCPUs (AMD EPYC).", "Together these used 8.0 vCPU-minutes.", "Of these, the runs added for a study of the band edges with spin–orbit coupling (methods run: r²SCAN+SOC) used 4.0 vCPU-minutes.", "A calculation may also rest on runs that weren't added for it."]}}